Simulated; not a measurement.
{"step": "CH2CHC(CCH)CHC* → CHCHC(CCH)CHC* + H*", "face": "Ru(10-15)", "about": "Part of a network of reactions for the thermal atomic layer deposition of Ru on itself. The slab was cut from the crystal at rev-vdW-DF2's lattice (a = 2.711, c = 4.276 Å), and is 7.2 Å thick, with its lowest 50% of atoms held. It has narrow (0001) terraces, between steps of both close-packed sorts. In rev-vdW-DF2's tests of this slab with Cl, CO and an adatom, a finer k-mesh than the energies' moved an energy of adsorption by up to 0.01 eV (0.6%), a wider cell (where the site was the same) by 0.01 eV (0.6%), and more held layers by 0.13 eV (7.0%), where the percentages are of those energies' mean size.", "method": "Plane-wave PAW DFT in our DFT code. rev-vdW-DF2 made the structures and vibrations, from starts that learned potentials proposed, and r²SCAN+rVV10, optB88-vdW and RPBE are single points on those structures. optB88-vdW is close kin to rev-vdW-DF2, so their agreement shows little, and RPBE has no dispersion, so it binds large fragments too weakly. A star marks what is adsorbed. Each fragment is alone in its cell on a clean face, where a film that grows is crowded and rough. Energies are electronic, with no zero-point energy unless they say so. The slab is Ru80, with its lowest 40 atoms held, in a cell of 1.35 nm² by 22.5 Å, with a dipole correction. Its k-mesh is 2×2 shifted for structures and 3×3 for energies, which are extrapolated from a Gaussian smearing of 0.2 eV. Each energy had a search for lower electronic states. rev-vdW-DF2's also tested for a magnet, and the other methods have spin only where it found one. Wavenumbers are with the slab held still, so by the reduced mass the stretch of a bond to one of its atoms is too low, by up to about half where that atom is much the lighter. Reactants and products are each at their lowest found, and apart, from runs that aren't among those timed here. Atoms count as bonded within 1.22 times the sum of their covalent radii plus 0.1 Å, and hollows of different stacking aren't told apart.", "search": "The learned potential PET-MAD began 18 scans and 40 guesses with the bonds half made, and refined the lowest, which it also tried at 24 other places. Another learned potential climbed from 32 copies of the lowest tops. DFT tried 1 of the lowest paths, and a lower one may exist. Moves between sites and conformers are taken to be faster than the step. One calculator jumped between all these structures, which is the likely cause of any warning on its trajectory's energy.", "known_errors": ["Against 15 barriers of small molecules on Ru, Rh, Ir and NiAl, derived from measurements (three are those of functionals that match molecular beams, one of them RPBE), the mean absolute error was 0.41 eV (46% of the mean size) in rev-vdW-DF2, 0.50 (55%) in r²SCAN+rVV10, 0.35 (39%) in optB88-vdW and 0.16 (18%) in RPBE. On average rev-vdW-DF2 put the 7 from the gas 0.56 eV (77%) too low, the 5 splittings on the surface 0.29 eV (31%) too low and the 3 recombinations 0.28 eV (22%) too high. In rev-vdW-DF2, 29 differences between them of over 0.2 eV (0.87 on average) were 58% off, and 86% had the right sign. So rev-vdW-DF2 missed our pass mark (0.2 eV and 25%, with differences under 50% off and 85% right in sign). RPBE met it. Trends between faces are barely tested. No measured case had a halogen, a precursor or a large ligand, or was on Mo or a silicide.", "A random 162 steps were searched again on PET-MAD alone, about three times as hard and from another seed. In rev-vdW-DF2 its top was over 0.1 eV lower (about 14% of a typical barrier) in 24, and that much higher in 11. Only 10 of the lower ones were converged saddles that lead to the products, and those were at most 0.5 eV lower.", "As a test of the program alone, VASP made r²SCAN+rVV10 single points on the same structures for 1099 steps of smaller fragments without spin. Its barriers differed from our DFT code's by a mean 0.004 eV (0.6% of their mean size), and by at most 0.03."], "outcome": "The top is a saddle that was converged on DFT's forces, with a negative curvature along its mode. DFT relaxations from its two sides gave the structures before and after it. Those could stop at 0.05 eV/Å, so either may be a shelf and no true minimum.", "top_above_the_reactants_eV": {"rev-vdW-DF2": 0.55, "r²SCAN+rVV10": 0.57, "optB88-vdW": 0.6, "RPBE": 0.56, "range": "0.05 eV, 9% of their mean size (0.05 eV without RPBE)"}, "reaction_energy_eV": {"rev-vdW-DF2": -0.05, "r²SCAN+rVV10": -0.07, "optB88-vdW": -0.03, "RPBE": -0.04, "range": "0.04 eV, of values near zero (0.04 eV without RPBE)", "signs": "too near zero to tell"}, "rates": {"about": "By transition-state theory, at kT/h over the highest in free energy of the top and the two sides, with no tunnelling, diffusion or count of equivalent paths. Where two fragments meet, a constant is per site, and is to be multiplied by both coverages. The adsorbate's atoms vibrate harmonically on a rigid slab, with imaginary modes and those under 50 cm⁻¹ raised to that, which understates the entropy of what is loosely bound.", "°C": [200, 300, 400], "forward": {"rev-vdW-DF2_zero_point_change_to_the_top_eV": -0.11, "rev-vdW-DF2_prefactor_over_the_top_at_300_°C_per_s": "5.6e+12", "log10_rate_constant_per_s": {"rev-vdW-DF2": [8.0, 8.9, 9.5], "r²SCAN+rVV10": [7.8, 8.7, 9.3], "optB88-vdW": [7.5, 8.4, 9.1], "RPBE": [7.9, 8.8, 9.4], "range": [0.5, 0.5, 0.4], "range_without_RPBE": [0.5, 0.5, 0.4]}}, "backward": {"rev-vdW-DF2_zero_point_change_to_the_top_eV": 0.01, "rev-vdW-DF2_prefactor_over_the_top_at_300_°C_per_s": "6.6e+12", "log10_rate_constant_per_s": {"rev-vdW-DF2": [6.4, 7.5, 8.3], "r²SCAN+rVV10": [5.9, 7.1, 8.0], "optB88-vdW": [6.0, 7.2, 8.1], "RPBE": [6.3, 7.5, 8.3], "range": [0.5, 0.4, 0.3], "range_without_RPBE": [0.5, 0.4, 0.3]}}}, "in_rev-vdW-DF2": {"apart": {"CH2CHC(CCH)CHC*": "C to 3 Ru (×3); C to 1 Ru (×3); C to 2 Ru", "CHCHC(CCH)CHC*": "C to 3 Ru (×3); C to 1 Ru (×2); C to 2 Ru", "H*": "H to 2 Ru"}, "along_the_path": {"before": {"eV_against_the_top_on_the_structures_mesh": -0.27, "parting_C10–H12_Å": 1.15, "bonded": "C to 3 Ru (×3); C to 1 Ru (×2); C to 2 Ru; H to 1 Ru"}, "top": {"eV_against_the_top_on_the_structures_mesh": 0.0, "parting_C10–H12_Å": 1.57, "bonded": "C to 3 Ru (×3); C to 1 Ru (×2); C to 2 Ru; H to 1 Ru"}, "after": {"eV_against_the_top_on_the_structures_mesh": -0.64, "parting_C10–H12_Å": 2.95, "bonded": "C to 3 Ru (×3); C to 1 Ru (×2); C to 2 Ru; H to 3 Ru"}}, "at_the_top": {"bonds_to_the_slab_Å": {"C1–Ru(s)": [1.99, 2.06, 2.09], "C2–Ru(s)": [2.3], "C5–Ru(s)": [2.11, 2.14, 2.29], "C6–Ru(s)": [2.14, 2.22, 2.22], "C8–Ru(s)": [2.31], "C10–Ru(s)": [2.12, 2.12], "H12–Ru(s)": [1.67]}, "own_bonds_Å": {"C1–C2": 1.44, "C2–C4": 1.45, "C4–C5": 1.48, "C5–C6": 1.45, "C4–C8": 1.43, "C8–C10": 1.45}, "bader_charge_e": -1.5, "bader_charges_e": {"C1": -0.5, "C2": -0.09, "C4": 0.0, "C5": -0.34, "C6": -0.36, "C8": -0.1, "C10": -0.28}, "work_function_eV": {"clean": 4.87, "with_it": 4.56}, "d_band_centre_of_the_bonded_atoms_when_clean_eV": -1.47, "largest_move_of_a_slab_atom_Å": 0.14, "wavenumbers_cm-1": "820i 204 207 262 285 342 355 375 417 436 480 492 519 550 587 592 707 790 807 829 842 902 1028 1036 1086 1146 1176 1202 1277 1339 1371 1813 2994 3021 3037 3050", "structure_Å": "C1 0.00 0.00 0.87; C2 1.35 0.00 1.36; H3 1.65 -0.90 1.91; C4 2.39 1.02 1.30; C5 2.36 2.12 0.32; C6 2.28 3.57 0.43; H7 1.97 4.09 1.35; C8 3.61 0.87 2.01; H9 3.67 0.13 2.82; C10 4.75 1.71 1.72; H11 5.59 1.66 2.42; H12 4.69 3.28 1.78; Ru(s) 1.03 -0.06 -0.92; Ru(s) -0.97 -1.61 -0.06; Ru(s) -1.30 1.16 -0.09; Ru(s) 3.07 1.57 -1.59; Ru(s) 0.69 2.74 -0.87; Ru(s) 4.43 3.09 0.14; Ru(s) 2.76 4.29 -1.52; Ru(s) 4.80 0.34 0.10"}}, "run_times": ["a search for a fragment's poses with the learned potential PET-MAD (92 atoms): 790 s on 16 vCPUs (Intel Xeon).", "a search for a step's saddles with the learned potential PET-MAD (92 atoms): 571 s on 16 vCPUs (AMD EPYC).", "rev-vdW-DF2 search for a saddle and its ends in our DFT code, with the learned potential PET-MAD choosing the steps (92 atoms): 1,071 s on 16 vCPUs (Intel Xeon).", "rev-vdW-DF2 relaxation of a slab in our DFT code (80 atoms): 45 s on 16 vCPUs (AMD EPYC).", "rev-vdW-DF2 single point on a slab in our DFT code, with a search for lower electronic states, 3 runs (80 to 92 atoms): 29 to 1,087 s each on 16 vCPUs (AMD EPYC).", "r²SCAN+rVV10 single point on a slab in our DFT code, with a search for lower electronic states, 2 runs (80 to 92 atoms): 156 to 681 s each on 16 vCPUs (AMD EPYC, Intel Xeon).", "optB88-vdW single point on a slab in our DFT code, with a search for lower electronic states, 2 runs (80 to 92 atoms): 54 to 73 s each on 16 vCPUs (AMD EPYC).", "RPBE single point on a slab in our DFT code, with a search for lower electronic states, 2 runs (80 to 92 atoms): 37 to 63 s each on 16 vCPUs (AMD EPYC).", "searches for saddles and their ends with a learned potential, and not DFT (92 atoms): 34 s on one shared H100.", "rev-vdW-DF2 force constants of an adsorbate by finite differences in our DFT code, 2 runs (92 atoms): 1,080 to 3,102 s each on 16 vCPUs (AMD EPYC, Intel Xeon)."]}